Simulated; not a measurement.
{"material": "amorphous B₀.₈Mg₀.₂O₁.₄ on InAs", "family": "amorphous insulators on silicon, germanium and other cubic channels", "design": {"channel": "InAs", "host": "B", "guest": "Mg", "share": 0.2, "nitrogen": 0}, "what": "one periodic stack of amorphous B₀.₈Mg₀.₂O₁.₄ and InAs(001), with two interfaces", "formula": "In48Mg16As40B64O124", "method": "A stack is periodic, with two abrupt interfaces on InAs(001), and has no native oxide, interlayer, hydrogen or fixed charge. Both of the channel's faces end in In. The insulator has just enough extra anions to take the electrons of the faces' cut bonds. The insulator was melted and quenched between the faces by the learned potential PET-MAD, with every mass set to 25 u, under restraints that keep the channel whole, its back bonds free of anions, the anions apart and the film unpolarised. Then r²SCAN relaxed it for up to about eight steps at one k-point, with the channel's inner planes held, and lined up the two sides by the potentials at their atoms. The insulator's edges are medians over 6 cells of the glass alone, which PET-MAD quenched and r²SCAN relaxed. They are from PBE0 with 1/ε∞ of exact exchange, in one snapshot of PET-MAD's zero-point and 300 K vibrations. The channel's edges are HSE06's at r²SCAN's lattice, with the valence edge raised as spin–orbit coupling raises r²SCAN's. The code is our DFT code, but for the channel's lattice and spin–orbit shift and the glass's ε∞, which are VASP's.", "check_against_measurements": {"summary": "This method failed its check, against internal photoemission from one group on 12 channels and photoemission from seven groups on silicon. Between channels, a change in the insulator's conduction edge over the channel's valence edge was 0.68 eV off (root mean square), where 0.5 was allowed and predicting no change gives 0.70. A change of insulator was 0.69 eV off for electrons, against 0.64, and 0.87 for holes, against 0.92. Without silica, both were about twice as far off as predicting no change. Against internal photoemission, the conduction edges of insulators other than silica lay 0.5 eV too low on silicon, on average, and 0.5 eV too high on germanium. Barriers for holes were 0.7 eV too high on average, and Al₂O₃'s and HfO₂'s on silicon 0.9 to 2.3 eV too high. Nine of the alloy channels weren't compared, SiGe among them. The channel's gap, which the barrier for electrons subtracts, is unchecked, as are the density, the permittivity and the bonds.", "properties": {}}, "caveats": ["The potential feels no long-range field, and it sets where the ions near the interface end up, and so the interface's dipole. Melting eight pairs again in r²SCAN moved their mean barriers by up to 0.7 eV, and the standard errors leave that out.", "A stack has a gap if r²SCAN gives it over 0.3 eV at its one k-point. The others are averaged in, and the mean is unsound if they are the majority.", "By our own rule, a cell is partly crystallised if its cations' strongest Bragg peak is over half a perfect crystal's. Glassy ones have 0.15 to 0.4 of it, and some lie between.", "The hybrid's gaps of these glasses can miss those of real films by about 2 eV either way. Silica's is 9.9 eV against a measured 8.9 (Afanas'ev and Stesmans, 2000)."], "this_stack": {"electron_barrier_ev": 3.759, "hole_barrier_ev": 4.948, "r2scan_gap_at_one_k_point_ev": 1.236}, "mean_of_all_stacks": {"electron_barrier_ev": 4.958, "hole_barrier_ev": 3.749, "percent_with_a_gap": 100.0}, "partly_crystallised": false, "strongest_bragg_peak_of_the_cations": 0.106, "mean_atom_of_the_channel_faces": {"bonds_to_insulator_anions": 2.562, "bonds_to_insulator_cations": 0.125, "bonds_along_the_face": 0.0, "share_with_under_four_bonds": 0.0}, "largest_force_left_ev_angstrom": 0.191, "quench_ps": 14.1, "structure_from_learned_potential": {"lattice_angstrom": [[12.219, 0.0, 0.0], [0.0, 12.219, 0.0], [0.0, 0.0, 34.341]], "sites_fractional": [["In", 0.0261, 0.002, 0.4359], ["In", 0.2411, 0.2315, 0.4414], ["In", 0.0006, 0.5035, 0.4681], ["In", 0.2985, 0.7402, 0.4575], ["In", 0.4878, 0.9961, 0.4486], ["In", 0.6983, 0.2572, 0.4368], ["In", 0.5174, 0.5517, 0.4523], ["In", 0.7688, 0.748, 0.4324], ["As", 0.1168, 0.3798, 0.4079], ["As", 0.3806, 0.1205, 0.3983], ["As", 0.1458, 0.8594, 0.4022], ["As", 0.3823, 0.6318, 0.3996], ["As", 0.6153, 0.4062, 0.3946], ["As", 0.8678, 0.1318, 0.4038], ["As", 0.6214, 0.8797, 0.4018], ["As", 0.8983, 0.6132, 0.3982], ["In", 0.0014, 0.2556, 0.358], ["In", 0.2484, 0.9963, 0.3556], ["In", 0.0062, 0.7527, 0.3562], ["In", 0.2452, 0.4964, 0.3592], ["In", 0.5041, 0.2561, 0.3551], ["In", 0.7506, 0.0023, 0.3565], ["In", 0.5033, 0.7555, 0.3549], ["In", 0.7615, 0.5094, 0.3539], ["As", 0.125, 0.125, 0.3113], ["As", 0.375, 0.375, 0.3113], ["As", 0.125, 0.625, 0.3113], ["As", 0.375, 0.875, 0.3113], ["As", 0.625, 0.125, 0.3113], ["As", 0.875, 0.375, 0.3113], ["As", 0.625, 0.625, 0.3113], ["As", 0.875, 0.875, 0.3113], ["In", 0.0, 0.0, 0.2669], ["In", 0.25, 0.25, 0.2669], ["In", 0.0, 0.5, 0.2669], ["In", 0.25, 0.75, 0.2669], ["In", 0.5, 0.0, 0.2669], ["In", 0.75, 0.25, 0.2669], ["In", 0.5, 0.5, 0.2669], ["In", 0.75, 0.75, 0.2669], ["As", 0.125, 0.375, 0.2224], ["As", 0.375, 0.125, 0.2224], ["As", 0.125, 0.875, 0.2224], ["As", 0.375, 0.625, 0.2224], ["As", 0.625, 0.375, 0.2224], ["As", 0.875, 0.125, 0.2224], ["As", 0.625, 0.875, 0.2224], ["As", 0.875, 0.625, 0.2224], ["In", 0.0, 0.25, 0.1779], ["In", 0.25, 0.0, 0.1779], ["In", 0.0, 0.75, 0.1779], ["In", 0.25, 0.5, 0.1779], ["In", 0.5, 0.25, 0.1779], ["In", 0.75, 0.0, 0.1779], ["In", 0.5, 0.75, 0.1779], ["In", 0.75, 0.5, 0.1779], ["As", 0.125, 0.125, 0.1334], ["As", 0.375, 0.375, 0.1334], ["As", 0.125, 0.625, 0.1334], ["As", 0.375, 0.875, 0.1334], ["As", 0.625, 0.125, 0.1334], ["As", 0.875, 0.375, 0.1334], ["As", 0.625, 0.625, 0.1334], ["As", 0.875, 0.875, 0.1334], ["In", 0.0002, 0.0036, 0.092], ["In", 0.2558, 0.2453, 0.0865], ["In", 0.0057, 0.4931, 0.0917], ["In", 0.2526, 0.7533, 0.0889], ["In", 0.4969, 0.0033, 0.0877], ["In", 0.7495, 0.2508, 0.0893], ["In", 0.4989, 0.5007, 0.0892], ["In", 0.7465, 0.7496, 0.0898], ["As", 0.1233, 0.3752, 0.0436], ["As", 0.3757, 0.12, 0.039], ["As", 0.1339, 0.8938, 0.0498], ["As", 0.3863, 0.6358, 0.0442], ["As", 0.6214, 0.3717, 0.0461], ["As", 0.8869, 0.1337, 0.047], ["As", 0.6189, 0.8697, 0.0449], ["As", 0.8719, 0.6122, 0.0509], ["In", 0.9847, 0.2666, 0.9974], ["In", 0.2501, 0.9902, 0.991], ["In", 0.0031, 0.7507, 0.0217], ["In", 0.2358, 0.5246, 0.0077], ["In", 0.5006, 0.2556, 0.9974], ["In", 0.7669, 0.9899, 0.0125], ["In", 0.5255, 0.7327, 0.9937], ["In", 0.737, 0.5064, 0.0045], ["B", 0.5264, 0.3796, 0.6237], ["O", 0.6424, 0.5096, 0.5715], ["O", 0.5745, 0.7291, 0.7442], ["O", 0.0373, 0.7452, 0.8186], ["B", 0.2117, 0.4561, 0.8363], ["B", 0.3272, 0.1161, 0.9208], ["O", 0.9276, 0.55, 0.7224], ["O", 0.4322, 0.7787, 0.7883], ["B", 0.2618, 0.9284, 0.6938], ["O", 0.6646, 0.0909, 0.9817], ["O", 0.4783, 0.4846, 0.6078], ["O", 0.5074, 0.349, 0.6653], ["Mg", 0.53, 0.2264, 0.8903], ["O", 0.9431, 0.0025, 0.4981], ["O", 0.0703, 0.1042, 0.5339], ["O", 0.5565, 0.3374, 0.5503], ["B", 0.1185, 0.81, 0.9036], ["O", 0.4835, 0.504, 0.9299], ["O", 0.3024, 0.5334, 0.9508], ["B", 0.3265, 0.2271, 0.5284], ["O", 0.6585, 0.6402, 0.9811], ["O", 0.2617, 0.8202, 0.9779], ["B", 0.6727, 0.1559, 0.9504], ["B", 0.3954, 0.4694, 0.9534], ["B", 0.1199, 0.7602, 0.627], ["O", 0.8292, 0.3277, 0.9115], ["Mg", 0.4558, 0.1878, 0.6503], ["O", 0.499, 0.8014, 0.688], ["O", 0.4121, 0.6485, 0.7207], ["O", 0.256, 0.1338, 0.5257], ["O", 0.6367, 0.3575, 0.6133], ["O", 0.4507, 0.2938, 0.6056], ["B", 0.2598, 0.0445, 0.8368], ["O", 0.1072, 0.2212, 0.6521], ["O", 0.2018, 0.4812, 0.7961], ["B", 0.7423, 0.383, 0.5138], ["B", 0.7741, 0.6403, 0.8556], ["B", 0.4168, 0.6161, 0.5309], ["Mg", 0.6634, 0.8274, 0.7052], ["O", 0.8542, 0.6948, 0.8318], ["O", 0.6467, 0.9377, 0.6509], ["O", 0.588, 0.2297, 0.9442], ["B", 0.7945, 0.9983, 0.746], ["B", 0.1446, 0.5527, 0.6343], ["B", 0.1387, 0.7847, 0.8291], ["O", 0.2093, 0.0645, 0.6018], ["B", 0.9552, 0.7181, 0.8436], ["B", 0.8441, 0.9539, 0.4835], ["B", 0.8812, 0.8271, 0.9554], ["O", 0.5288, 0.7482, 0.9327], ["B", 0.8998, 0.6803, 0.9092], ["B", 0.2114, 0.2455, 0.6654], ["O", 0.9678, 0.0173, 0.8829], ["O", 0.5495, 0.9482, 0.7292], ["O", 0.3462, 0.0302, 0.9434], ["O", 0.0682, 0.265, 0.9462], ["Mg", 0.3223, 0.4437, 0.5793], ["B", 0.3148, 0.9323, 0.5125], ["O", 0.9979, 0.34, 0.4935], ["O", 0.7495, 0.6232, 0.7065], ["O", 0.7594, 0.148, 0.9243], ["B", 0.128, 0.6509, 0.4927], ["O", 0.4302, 0.1889, 0.5486], ["B", 0.9228, 0.107, 0.7856], ["O", 0.12, 0.6288, 0.454], ["Mg", 0.082, 0.6011, 0.7066], ["O", 0.8041, 0.8484, 0.6667], ["B", 0.6522, 0.4802, 0.8419], ["B", 0.023, 0.2002, 0.6794], ["O", 0.8869, 0.0562, 0.753], ["O", 0.8963, 0.1823, 0.518], ["O", 0.2235, 0.675, 0.7185], ["B", 0.5536, 0.0004, 0.6426], ["O", 0.3973, 0.3844, 0.9781], ["O", 0.5906, 0.502, 0.876], ["B", 0.1733, 0.0719, 0.5073], ["B", 0.9641, 0.9389, 0.9099], ["B", 0.2507, 0.0649, 0.6375], ["B", 0.5386, 0.7624, 0.7819], ["O", 0.1645, 0.7284, 0.9269], ["O", 0.3905, 0.157, 0.8918], ["B", 0.5541, 0.3948, 0.6974], ["O", 0.6228, 0.4036, 0.8153], ["O", 0.3609, 0.2542, 0.4878], ["Mg", 0.1905, 0.6379, 0.5573], ["Mg", 0.7809, 0.1913, 0.5641], ["O", 0.0592, 0.8892, 0.9231], ["O", 0.1576, 0.4631, 0.7294], ["O", 0.5355, 0.0737, 0.6144], ["O", 0.6723, 0.0872, 0.5472], ["O", 0.1379, 0.6687, 0.9912], ["B", 0.8783, 0.8493, 0.7013], ["O", 0.6385, 0.2398, 0.8526], ["O", 0.684, 0.4658, 0.4982], ["O", 0.7388, 0.5449, 0.8355], ["B", 0.8846, 0.1183, 0.6331], ["B", 0.1908, 0.7442, 0.9672], ["O", 0.8784, 0.8593, 0.993], ["O", 0.6057, 0.4959, 0.6949], ["B", 0.6467, 0.3936, 0.574], ["O", 0.8646, 0.8671, 0.4615], ["O", 0.4988, 0.6299, 0.5588], ["O", 0.3076, 0.5143, 0.6893], ["O", 0.1808, 0.1108, 0.836], ["O", 0.3673, 0.9359, 0.5474], ["B", 0.909, 0.2839, 0.499], ["B", 0.9119, 0.0854, 0.8584], ["O", 0.8549, 0.3682, 0.9801], ["B", 0.8178, 0.2212, 0.9019], ["O", 0.1461, 0.1007, 0.4679], ["O", 0.196, 0.529, 0.6017], ["O", 0.8671, 0.9029, 0.9257], ["B", 0.5942, 0.0493, 0.7366], ["O", 0.0812, 0.8474, 0.6482], ["B", 0.8592, 0.6393, 0.7132], ["O", 0.8187, 0.6157, 0.8967], ["B", 0.4824, 0.2735, 0.5674], ["O", 0.1703, 0.7743, 0.5926], ["O", 0.6975, 0.0526, 0.7515], ["O", 0.1994, 0.7302, 0.5065], ["O", 0.128, 0.1035, 0.9771], ["B", 0.6168, 0.2907, 0.8197], ["B", 0.1626, 0.4205, 0.7661], ["O", 0.9818, 0.2018, 0.7845], ["B", 0.3097, 0.6113, 0.7078], ["O", 0.1963, 0.3479, 0.8478], ["B", 0.6114, 0.7702, 0.848], ["O", 0.3255, 0.5618, 0.5417], ["O", 0.352, 0.9056, 0.7163], ["Mg", 0.3607, 0.822, 0.8387], ["O", 0.5247, 0.8196, 0.8665], ["O", 0.7741, 0.4326, 0.7204], ["O", 0.6731, 0.6294, 0.4645], ["B", 0.0181, 0.2764, 0.7513], ["O", 0.4436, 0.3668, 0.8832], ["B", 0.7613, 0.9415, 0.6493], ["B", 0.541, 0.5453, 0.5802], ["O", 0.1624, 0.9011, 0.7091], ["B", 0.7419, 0.5558, 0.4832], ["O", 0.9083, 0.0547, 0.8205], ["O", 0.8495, 0.5662, 0.4865], ["O", 0.8144, 0.0271, 0.6351], ["O", 0.7463, 0.3511, 0.5519], ["B", 0.1415, 0.1827, 0.9498], ["O", 0.9729, 0.914, 0.7003], ["O", 0.1003, 0.6574, 0.6439], ["O", 0.2895, 0.1632, 0.6557], ["B", 0.6613, 0.0333, 0.5134], ["O", 0.2485, 0.333, 0.6838], ["O", 0.9027, 0.7185, 0.9474], ["B", 0.4911, 0.722, 0.7165], ["Mg", 0.6558, 0.604, 0.9239], ["Mg", 0.2194, 0.9206, 0.5735], ["O", 0.9298, 0.1495, 0.6683], ["O", 0.9796, 0.7162, 0.8839], ["O", 0.466, 0.4065, 0.4734], ["O", 0.9119, 0.7349, 0.7102], ["O", 0.8758, 0.1847, 0.8701], ["B", 0.0699, 0.886, 0.6854], ["O", 0.4695, 0.9921, 0.669], ["O", 0.6819, 0.7101, 0.8694], ["Mg", 0.4969, 0.0437, 0.5563], ["Mg", 0.108, 0.2413, 0.8209], ["B", 0.5612, 0.2433, 0.7492], ["O", 0.3581, 0.9034, 0.4768], ["Mg", 0.2931, 0.78, 0.7558], ["O", 0.1991, 0.9558, 0.515], ["B", 0.5026, 0.4526, 0.8946], ["Mg", 0.1642, 0.1931, 0.5704], ["O", 0.0753, 0.5859, 0.5193], ["O", 0.8974, 0.1696, 0.5998], ["O", 0.7244, 0.462, 0.9449], ["Mg", 0.2993, 0.2926, 0.885], ["O", 0.3709, 0.7377, 0.8895], ["O", 0.5501, 0.3436, 0.7324], ["O", 0.8033, 0.3215, 0.487], ["O", 0.5496, 0.2239, 0.4672], ["Mg", 0.2724, 0.6225, 0.9032], ["O", 0.5572, 0.002, 0.5035], ["O", 0.2234, 0.7906, 0.8051], ["O", 0.2722, 0.3066, 0.5534], ["O", 0.2334, 0.1881, 0.9251], ["O", 0.047, 0.2212, 0.7168], ["O", 0.2656, 0.9696, 0.657], ["B", 0.4729, 0.7677, 0.8996], ["B", 0.4682, 0.2986, 0.4759], ["B", 0.212, 0.4431, 0.6913], ["O", 0.2376, 0.5341, 0.8612], ["O", 0.5436, 0.1474, 0.7267], ["O", 0.7966, 0.8929, 0.7315], ["B", 0.9704, 0.0965, 0.5179], ["B", 0.8031, 0.3847, 0.9446], ["O", 0.5845, 0.2298, 0.7869], ["O", 0.7465, 0.0036, 0.4889], ["O", 0.9403, 0.364, 0.7457], ["O", 0.1575, 0.823, 0.8668], ["O", 0.3372, 0.9784, 0.8369], ["B", 0.7082, 0.5157, 0.7076], ["O", 0.1186, 0.3187, 0.7717], ["B", 0.8828, 0.443, 0.7299], ["O", 0.6216, 0.7735, 0.8082], ["O", 0.124, 0.4832, 0.6651], ["O", 0.4317, 0.6563, 0.4936], ["B", 0.4651, 0.9163, 0.7004]]}, "structure_after_r2scan": {"lattice_angstrom": [[12.219, 0.0, 0.0], [0.0, 12.219, 0.0], [0.0, 0.0, 34.341]], "sites_fractional": [["In", 0.0131, 0.9954, 0.4328], ["In", 0.2405, 0.2289, 0.4411], ["In", 0.9847, 0.5186, 0.464], ["In", 0.2796, 0.7313, 0.4554], ["In", 0.4823, 0.9802, 0.4473], ["In", 0.6938, 0.2572, 0.4384], ["In", 0.5025, 0.5484, 0.4515], ["In", 0.7751, 0.74, 0.435], ["As", 0.1183, 0.381, 0.4084], ["As", 0.382, 0.1178, 0.3992], ["As", 0.144, 0.8608, 0.4006], ["As", 0.3761, 0.6309, 0.3979], ["As", 0.6093, 0.4053, 0.3958], ["As", 0.8613, 0.1339, 0.4044], ["As", 0.6258, 0.8719, 0.4026], ["As", 0.8982, 0.6087, 0.3956], ["In", 0.0017, 0.2567, 0.3589], ["In", 0.2491, 0.9976, 0.3555], ["In", 0.0073, 0.754, 0.3554], ["In", 0.244, 0.4939, 0.3585], ["In", 0.5031, 0.2546, 0.3555], ["In", 0.7482, 0.0007, 0.3569], ["In", 0.5035, 0.7543, 0.355], ["In", 0.7554, 0.5034, 0.3539], ["As", 0.125, 0.125, 0.3113], ["As", 0.375, 0.375, 0.3113], ["As", 0.125, 0.625, 0.3113], ["As", 0.375, 0.875, 0.3113], ["As", 0.625, 0.125, 0.3113], ["As", 0.875, 0.375, 0.3113], ["As", 0.625, 0.625, 0.3113], ["As", 0.875, 0.875, 0.3113], ["In", 0.0, 0.0, 0.2669], ["In", 0.25, 0.25, 0.2669], ["In", 0.0, 0.5, 0.2669], ["In", 0.25, 0.75, 0.2669], ["In", 0.5, 0.0, 0.2669], ["In", 0.75, 0.25, 0.2669], ["In", 0.5, 0.5, 0.2669], ["In", 0.75, 0.75, 0.2669], ["As", 0.125, 0.375, 0.2224], ["As", 0.375, 0.125, 0.2224], ["As", 0.125, 0.875, 0.2224], ["As", 0.375, 0.625, 0.2224], ["As", 0.625, 0.375, 0.2224], ["As", 0.875, 0.125, 0.2224], ["As", 0.625, 0.875, 0.2224], ["As", 0.875, 0.625, 0.2224], ["In", 0.0, 0.25, 0.1779], ["In", 0.25, 0.0, 0.1779], ["In", 0.0, 0.75, 0.1779], ["In", 0.25, 0.5, 0.1779], ["In", 0.5, 0.25, 0.1779], ["In", 0.75, 0.0, 0.1779], ["In", 0.5, 0.75, 0.1779], ["In", 0.75, 0.5, 0.1779], ["As", 0.125, 0.125, 0.1334], ["As", 0.375, 0.375, 0.1334], ["As", 0.125, 0.625, 0.1334], ["As", 0.375, 0.875, 0.1334], ["As", 0.625, 0.125, 0.1334], ["As", 0.875, 0.375, 0.1334], ["As", 0.625, 0.625, 0.1334], ["As", 0.875, 0.875, 0.1334], ["In", 0.9987, 0.0053, 0.0915], ["In", 0.255, 0.2445, 0.0863], ["In", 0.0036, 0.4939, 0.0906], ["In", 0.253, 0.7513, 0.089], ["In", 0.4969, 0.0025, 0.0869], ["In", 0.7486, 0.2506, 0.0888], ["In", 0.4978, 0.5011, 0.0882], ["In", 0.7453, 0.7494, 0.0893], ["As", 0.1187, 0.3709, 0.0425], ["As", 0.3696, 0.1147, 0.0384], ["As", 0.1282, 0.8873, 0.0498], ["As", 0.3822, 0.6344, 0.0419], ["As", 0.617, 0.3682, 0.0448], ["As", 0.8849, 0.1332, 0.0455], ["As", 0.6131, 0.863, 0.0427], ["As", 0.8646, 0.6084, 0.049], ["In", 0.9829, 0.2636, 0.9946], ["In", 0.2405, 0.9798, 0.9919], ["In", 0.9948, 0.7484, 0.0204], ["In", 0.2283, 0.5224, 0.0072], ["In", 0.4937, 0.2507, 0.9972], ["In", 0.7633, 0.9868, 0.0133], ["In", 0.5178, 0.7281, 0.9885], ["In", 0.7312, 0.5016, 0.0019], ["B", 0.5148, 0.3535, 0.6242], ["O", 0.6132, 0.4924, 0.5707], ["O", 0.5546, 0.7359, 0.733], ["O", 0.0208, 0.7384, 0.8155], ["B", 0.2045, 0.4552, 0.8348], ["B", 0.3182, 0.0949, 0.9197], ["O", 0.9231, 0.5525, 0.7237], ["O", 0.4106, 0.7643, 0.7789], ["B", 0.2538, 0.9269, 0.6887], ["O", 0.6601, 0.0915, 0.9838], ["O", 0.4503, 0.4485, 0.6045], ["O", 0.4941, 0.3424, 0.6666], ["Mg", 0.5202, 0.2012, 0.8897], ["O", 0.9213, 0.0087, 0.4988], ["O", 0.058, 0.1082, 0.5299], ["O", 0.549, 0.3069, 0.5531], ["B", 0.1133, 0.8055, 0.9019], ["O", 0.4657, 0.486, 0.9242], ["O", 0.2925, 0.5261, 0.9496], ["B", 0.3218, 0.214, 0.5283], ["O", 0.6441, 0.6276, 0.9767], ["O", 0.252, 0.8087, 0.9759], ["B", 0.6636, 0.149, 0.9508], ["B", 0.3821, 0.4571, 0.9507], ["B", 0.0962, 0.75, 0.6282], ["O", 0.8203, 0.3154, 0.9099], ["Mg", 0.4352, 0.1812, 0.6632], ["O", 0.4896, 0.8215, 0.6778], ["O", 0.4091, 0.6513, 0.6983], ["O", 0.2467, 0.1246, 0.5219], ["O", 0.6275, 0.3479, 0.6147], ["O", 0.4589, 0.2493, 0.6105], ["B", 0.283, 0.0514, 0.833], ["O", 0.0899, 0.2193, 0.6501], ["O", 0.1987, 0.4743, 0.7937], ["B", 0.7366, 0.3949, 0.5147], ["B", 0.7605, 0.6179, 0.85], ["B", 0.3858, 0.6002, 0.5292], ["Mg", 0.6524, 0.8439, 0.7023], ["O", 0.8425, 0.6692, 0.8258], ["O", 0.6524, 0.953, 0.6537], ["O", 0.5762, 0.218, 0.9428], ["B", 0.7793, 0.0146, 0.7427], ["B", 0.1208, 0.5411, 0.6333], ["B", 0.1215, 0.779, 0.8263], ["O", 0.1878, 0.0543, 0.598], ["B", 0.9374, 0.7072, 0.8396], ["B", 0.8411, 0.9383, 0.4832], ["B", 0.8697, 0.8255, 0.9521], ["O", 0.5221, 0.7309, 0.925], ["B", 0.8746, 0.677, 0.9048], ["B", 0.1952, 0.2368, 0.6625], ["O", 0.972, 0.0153, 0.881], ["O", 0.5376, 0.9597, 0.7236], ["O", 0.3371, 0.0133, 0.944], ["O", 0.0622, 0.2524, 0.9423], ["Mg", 0.2952, 0.4348, 0.577], ["B", 0.2871, 0.9206, 0.507], ["O", 0.9928, 0.3582, 0.4915], ["O", 0.744, 0.6169, 0.7061], ["O", 0.7477, 0.1375, 0.9237], ["B", 0.112, 0.663, 0.4934], ["O", 0.4179, 0.164, 0.5499], ["B", 0.9174, 0.1092, 0.785], ["O", 0.116, 0.6408, 0.4543], ["Mg", 0.0795, 0.5907, 0.7065], ["O", 0.801, 0.8468, 0.668], ["B", 0.6428, 0.453, 0.8393], ["B", 0.0062, 0.198, 0.6774], ["O", 0.8691, 0.072, 0.7524], ["O", 0.8908, 0.1962, 0.5132], ["O", 0.2217, 0.671, 0.7132], ["B", 0.5556, 0.9884, 0.6342], ["O", 0.3873, 0.3749, 0.9762], ["O", 0.5801, 0.4756, 0.8728], ["B", 0.1587, 0.071, 0.5028], ["B", 0.9632, 0.9369, 0.9083], ["B", 0.2335, 0.0537, 0.6329], ["B", 0.5173, 0.7513, 0.772], ["O", 0.1547, 0.7209, 0.9241], ["O", 0.3827, 0.1264, 0.8893], ["B", 0.5461, 0.3931, 0.6966], ["O", 0.6132, 0.3754, 0.813], ["O", 0.3594, 0.251, 0.4896], ["Mg", 0.1631, 0.6325, 0.5568], ["Mg", 0.7758, 0.1926, 0.559], ["O", 0.0562, 0.8845, 0.9219], ["O", 0.1629, 0.4582, 0.7273], ["O", 0.5432, 0.0022, 0.5975], ["O", 0.6917, 0.0834, 0.5365], ["O", 0.1234, 0.661, 0.9885], ["B", 0.8678, 0.8518, 0.7045], ["O", 0.616, 0.2048, 0.8474], ["O", 0.6806, 0.4818, 0.5018], ["O", 0.73, 0.5164, 0.8324], ["B", 0.8786, 0.1136, 0.6288], ["B", 0.1795, 0.7351, 0.9651], ["O", 0.8733, 0.8559, 0.9899], ["O", 0.6066, 0.4868, 0.6919], ["B", 0.6316, 0.3779, 0.5745], ["O", 0.8831, 0.8693, 0.4562], ["O", 0.4636, 0.605, 0.5594], ["O", 0.2939, 0.5097, 0.6804], ["O", 0.2209, 0.1353, 0.8339], ["O", 0.3355, 0.9129, 0.5425], ["B", 0.9048, 0.3003, 0.4965], ["B", 0.9089, 0.0783, 0.8571], ["O", 0.8529, 0.3667, 0.9772], ["B", 0.8069, 0.2089, 0.9012], ["O", 0.133, 0.1029, 0.4639], ["O", 0.1668, 0.5194, 0.5996], ["O", 0.8647, 0.9053, 0.9232], ["B", 0.5792, 0.0619, 0.7293], ["O", 0.061, 0.8343, 0.6514], ["B", 0.8503, 0.6401, 0.7157], ["O", 0.7995, 0.6042, 0.8923], ["B", 0.4785, 0.239, 0.5707], ["O", 0.1395, 0.7664, 0.5928], ["O", 0.6833, 0.0745, 0.7419], ["O", 0.186, 0.7359, 0.5093], ["O", 0.122, 0.0964, 0.9765], ["B", 0.5926, 0.2649, 0.8169], ["B", 0.1643, 0.413, 0.7637], ["O", 0.9814, 0.2012, 0.7842], ["B", 0.3039, 0.6094, 0.6973], ["O", 0.1859, 0.3495, 0.8477], ["B", 0.5943, 0.7466, 0.8382], ["O", 0.291, 0.549, 0.5382], ["O", 0.347, 0.9195, 0.7101], ["Mg", 0.3468, 0.8073, 0.8327], ["O", 0.5095, 0.7974, 0.8573], ["O", 0.7742, 0.4279, 0.7201], ["O", 0.6514, 0.6356, 0.4631], ["B", 0.0152, 0.2741, 0.7499], ["O", 0.4324, 0.3402, 0.8793], ["B", 0.7654, 0.9397, 0.6483], ["B", 0.5095, 0.5188, 0.5787], ["O", 0.1588, 0.898, 0.7075], ["B", 0.7256, 0.5712, 0.4829], ["O", 0.9104, 0.0498, 0.8185], ["O", 0.8322, 0.5977, 0.482], ["O", 0.8282, 0.0101, 0.6293], ["O", 0.735, 0.3509, 0.5515], ["B", 0.1349, 0.1701, 0.9474], ["O", 0.9663, 0.913, 0.7045], ["O", 0.0796, 0.6459, 0.6448], ["O", 0.2684, 0.1493, 0.654], ["B", 0.6609, 0.0083, 0.5116], ["O", 0.2398, 0.3235, 0.6798], ["O", 0.8732, 0.7163, 0.9425], ["B", 0.4781, 0.7332, 0.7027], ["Mg", 0.6399, 0.5859, 0.9202], ["Mg", 0.1888, 0.9066, 0.5676], ["O", 0.9132, 0.1486, 0.6655], ["O", 0.9536, 0.7163, 0.8798], ["O", 0.4635, 0.4071, 0.4787], ["O", 0.895, 0.7398, 0.7164], ["O", 0.8594, 0.1711, 0.8683], ["B", 0.0589, 0.8803, 0.6873], ["O", 0.4688, 0.0119, 0.6615], ["O", 0.6652, 0.6876, 0.8591], ["Mg", 0.4642, 0.0077, 0.5499], ["Mg", 0.1107, 0.2395, 0.8183], ["B", 0.5341, 0.2458, 0.7466], ["O", 0.3376, 0.8994, 0.472], ["Mg", 0.2685, 0.7857, 0.7507], ["O", 0.1739, 0.9531, 0.5089], ["B", 0.4888, 0.4282, 0.8906], ["Mg", 0.1525, 0.1847, 0.5668], ["O", 0.0477, 0.6003, 0.517], ["O", 0.8886, 0.1691, 0.5962], ["O", 0.7126, 0.4488, 0.9427], ["Mg", 0.2889, 0.2606, 0.8773], ["O", 0.3557, 0.7335, 0.8857], ["O", 0.5359, 0.35, 0.7333], ["O", 0.7997, 0.3422, 0.4861], ["O", 0.5478, 0.226, 0.469], ["Mg", 0.2638, 0.6142, 0.9022], ["O", 0.5514, 0.9879, 0.5027], ["O", 0.2042, 0.7878, 0.801], ["O", 0.2672, 0.2917, 0.5548], ["O", 0.2254, 0.1685, 0.9216], ["O", 0.0307, 0.2163, 0.715], ["O", 0.2529, 0.9558, 0.6506], ["B", 0.4619, 0.7533, 0.893], ["B", 0.4668, 0.2983, 0.4791], ["B", 0.2036, 0.4349, 0.6875], ["O", 0.2295, 0.5388, 0.8571], ["O", 0.5197, 0.1572, 0.7195], ["O", 0.7821, 0.9066, 0.7313], ["B", 0.9566, 0.1043, 0.5147], ["B", 0.7955, 0.3759, 0.9427], ["O", 0.5426, 0.2154, 0.7838], ["O", 0.734, 0.9374, 0.4921], ["O", 0.9448, 0.3684, 0.7463], ["O", 0.1423, 0.8156, 0.8638], ["O", 0.3364, 0.9664, 0.8275], ["B", 0.707, 0.5091, 0.7065], ["O", 0.1233, 0.309, 0.7675], ["B", 0.8815, 0.4436, 0.7307], ["O", 0.601, 0.7521, 0.7981], ["O", 0.1069, 0.4699, 0.6642], ["O", 0.4069, 0.6457, 0.4934], ["B", 0.4572, 0.9315, 0.6928]]}, "definitions": "The barrier for holes is the channel's valence edge less the insulator's, and that for electrons is the insulator's conduction edge less the channel's. By our own rule, the glass's valence edge passes over one filled level for every 20 anions, which in oxides usually puts it 0.2 to 0.7 eV under the highest, and with nitrogen can put it further. Its conduction edge passes over up to as many empty levels that are spread over fewer than ten atoms.", "run_times": ["r²SCAN and HSE06 on the channel's crystal in our DFT code (8 atoms): 52 s on 16 vCPUs (AMD EPYC).", "melt, quench and vibrations of the glass with PET-MAD, 6 runs (132 atoms): 3,527 to 3,620 s each on 4 vCPUs (AMD EPYC).", "r²SCAN relaxation of the glass in our DFT code, 6 runs (132 atoms): 134 to 739 s each on 16 vCPUs (AMD EPYC, Intel Xeon).", "levels of the glass in our DFT code, once with HSE06 and twice with dielectric-dependent PBE0, 6 runs (132 atoms): 233 to 580 s each on 16 vCPUs (AMD EPYC, Intel Xeon).", "melt and quench of the insulator on the channel with PET-MAD, 10 runs (292 atoms): 1,295 to 1,854 s each on 16 vCPUs (AMD EPYC, Intel Xeon).", "r²SCAN relaxation of the stack in our DFT code, 10 runs (292 atoms): 366 to 967 s each on 16 vCPUs (AMD EPYC, Intel Xeon)."]}